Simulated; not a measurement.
{"formula": "HgUBr3", "space_group": "R-3", "property": "Bader charges", "method": {"name": "r²SCAN+rVV10, with Bader's analysis of the density", "program": "our DFT code", "known_error": "In our tests on over 100 crystals, our DFT code's and VASP's mean charges of an element differed by 0.01 e in the median, and by about 0.3 e at most, in perchlorates, where our DFT code's match a calculation with all the electrons."}, "notes": ["A Bader charge is not an oxidation state: in a salt it's usually smaller, and in an alloy it also counts how the atoms share the space.", "Our own script averages the atoms' charges, and gives any maximum of the density on a bond between two like atoms of a non-metal or metalloid to those atoms.", "The values leave out spin–orbit coupling.", "The remaining notes are on the crystal's structure and ground state.", "A partly filled 5f shell has several states in r²SCAN, and a calculation can end in one that is up to 0.1 eV per atom above the lowest, with another gap and another ranking of the magnetic orders.", "The ground state's moments on uranium are the spins alone, without the orbital moments that spin–orbit coupling brings. The real moments on uranium, and their order, may be quite different, or they may vanish.", "r²SCAN puts the filled 5f levels of uranium too high and the empty ones too low, so the real gap may be much wider than r²SCAN's, as it was by 1.5 to 2 eV in our tests of three dioxides.", "With spin–orbit coupling a gap in r²SCAN+rVV10 is usually too narrow, so it needn't be nearer the real one than the gap without.", "r²SCAN+rVV10 can choose the wrong magnetic order, or give one to a crystal that really has none."], "caution": "The crystal's structure or ground state is in some doubt; see the notes after the results.", "structure": {"cell": {"a": 7.502, "c": 22.483}, "sites": [["Hg", "6c", 0, 0, 0.1668], ["U", "6c", 0, 0, 0.3108], ["Br", "18f", 0.0492, 0.3617, 0.0647]], "relaxed_in": "r²SCAN+rVV10", "starting_structure": "a calculated one from the Alexandria database"}, "values": {"mean_charges_e": {"Hg": 0.02, "U": 1.97, "Br": -0.66}, "mean_basin_volumes_Å3": {"Hg": 39.4, "U": 22.4, "Br": 38.0}}, "ground_state": {"method": "r²SCAN+rVV10", "program": "our DFT code", "energy_above_hull_meV_per_atom": 147, "magnetic_order": "ferromagnetic", "kind_of_order_is_decided_in_this_method": false}, "notes_on_the_results": {"notes": ["The basins leave out 4% of the cell, where the density is under 0.001 electrons per bohr³.", "The remaining notes are on the crystal's structure and ground state.", "The crystal's relaxation moved far from the starting structure.", "The magnetic order is undecided, since the lowest states are too close to rank with confidence."]}, "run_times": {"this_property": ["Our DFT code, r²SCAN+rVV10 single point with Bader charges (10 atoms, 128 k-points, spin-polarised): 87 s on 16 vCPUs (Intel Xeon)."]}}